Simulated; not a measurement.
{"formula": "CmSiO4", "space_group": "I4_1/amd", "property": "magnetic ground state among collinear orders", "method": {"name": "r²SCAN", "program": "dft", "known_error": "On compounds of Ce, Yb and the actinides in our tests, it told rightly whether a magnet has a net moment or is an antiferromagnet in 29 of 41, and gave moments to 30 of 43 that have no magnetic order."}, "notes": ["The moments are spins alone, and a site's is that within a sphere whose radius is about 0.4 of its atom's shortest bond.", "The values with spin–orbit coupling rest on a further run, with no atom moved and the spins started along c. All the others leave it out.", "The polarisation is averaged over about 0.1 eV.", "Nearly all the compounds of Cm from which the hull is built are copies of like elements' compounds, so a missing competing phase is likelier than usual.", "A partly filled 5f shell has several states in r²SCAN, and a calculation can end in one that is up to 0.1 eV per atom above the lowest, with another gap and another ranking of the magnetic orders.", "The moments on curium are the spins alone, without the orbital moment, which opposes the spin and is usually as large or larger. The real moments on curium, and their order, may be quite different, or they may vanish.", "The fillings of the 5f orbitals in these states weren't compared, so some of the difference between them may not be a coupling of the spins.", "r²SCAN can choose the wrong magnetic order in a metal."], "caution": "Some of these results are doubtful; see the notes after them.", "values": {"magnetic_order": "ferromagnetic", "kind_of_order_is_decided_in_this_method": true, "net_moment_μB_per_formula_unit": 6.0, "magnetisation_T": 0.91, "site_moments_μB": {"Cm": 6.04, "O": -0.12}, "spin_polarisation_at_fermi_level_percent": 100, "whole_band_gap_of_the_insulating_spin_eV": 4.11, "with_spin_orbit": {"sizes_of_spin_moments_μB": {"Cm": 5.77}, "net_spin_moment_μB_per_formula_unit": 5.82}, "without_it_on_the_same_k_points": {"sizes_of_spin_moments_μB": {"Cm": 6.04}, "net_spin_moment_μB_per_formula_unit": 6.0}, "list_of_orders": [{"order": "parallel spins", "energy_meV_per_magnetic_atom": 0}, {"order": "spins opposed in 1/4 of the Cm–Cm pairs at 3.83 Å, 5/12 at 5.86 Å and half at 7.00 Å", "energy_meV_per_magnetic_atom": 52}, {"order": "spins opposed in 1/4 of the Cm–Cm pairs at 3.83 Å, 7/12 at 5.86 Å and half at 7.00 Å", "energy_meV_per_magnetic_atom": 82}, {"order": "spins opposed in 1/4 of the Cm–Cm pairs at 3.83 Å, 7/12 at 5.86 Å and none at 7.00 Å", "energy_meV_per_magnetic_atom": 83}, {"order": "spins opposed in all of the Cm–Cm pairs at 3.83 Å, 1/3 at 5.86 Å and none at 7.00 Å", "energy_meV_per_magnetic_atom": 218}]}, "structure": {"origin_choice": 2, "cell": {"a": 6.997, "c": 6.27}, "sites": [["Cm", "4a", 0, 0.75, 0.125], ["Si", "4b", 0, 0.25, 0.375], ["O", "16h", 0, 0.0718, 0.2081]], "relaxed_in": "r²SCAN", "starting_structure": "a guess, made by putting other elements into another crystal's structure, with its cell estimated from like compounds, by learned potentials and a fit to DFT's volumes"}, "ground_state": {"method": "r²SCAN", "program": "dft", "energy_above_hull_meV_per_atom": 101}, "notes_on_the_results": {"notes": ["By their coarse meshes of k-points, the list's energies can be several meV off.", "This is the lowest state found from 12 collinear starts. The list's distances and energies, per Cm, are from rougher runs with fewer k-points, on the structure relaxed from parallel spins. An order that turns over less often, as with two layers up and two down, or unevenly, as with one spin in four, lies closer to parallel spins, at +52 meV per Cm in the rougher runs, but isn't counted as the best other state. The list leaves out further states, from +98 up.", "It is a half-metal, with its gap in the minority spin. r²SCAN puts the filled 5f levels of curium too high and the empty ones too low, which can close a gap, and then makes its magnetic order and spin polarisation unreliable. Such salts are usually insulators, so the real crystal may well have a gap.", "Spin–orbit coupling takes the ground state's density of states at the Fermi level from 0.40 to 0.61 per eV per atom. So large a change may come from a sharp peak, and is then unreliable."]}}